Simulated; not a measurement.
{"formula": "Ba3MnO5", "space_group": "I4/mcm", "property": "refractive index and optical absorption", "method": {"name": "r²SCAN+U by independent particles, moved to HSE06's gap, without excitons, local fields, phonons or spin–orbit coupling", "program": "dft", "known_error": "We have no test on magnets, and in our tests on 54 other crystals with direct gaps over 1.2 eV, it missed the refractive index measured below the gap by 3% on average."}, "notes": ["In a magnet one shift for all transitions is crude, and those within an ion's own shell, which colour many such crystals, are missing.", "The onsets share the error of HSE06's gap. In our tests on 44 magnetic insulators of 3d metals, HSE06 missed the measured gap, mostly an edge of absorption, by 0.7 eV on average, and was usually too wide.", "Coordinates of k are in the reciprocal axes of the conventional cell.", "The remaining notes are on the crystal's structure and ground state.", "In our tests on oxides, the gap in r²SCAN with a U missed measured ones by 0.5 eV on average, and was about as often too wide as too narrow.", "r²SCAN+U can choose the wrong magnetic order, or give one to a crystal that really has none."], "values": {"refractive_index_at_long_wavelengths": 2.0, "electronic_permittivity": 3.99, "refractive_index_at_589_nm": 2.07, "refractive_index_at_589_nm_by_polarisation": {"across c": 2.05, "along c": 2.11}, "birefringence_at_long_wavelengths": 0.059, "birefringence_at_589_nm": 0.064, "abbe_number": 14, "onset_of_direct_absorption_at_1_per_μm_eV": 2.79, "onset_above_band_gap_eV": 0.03, "onset_of_direct_absorption_at_10_per_μm_eV": 3.81, "direct_absorption_at_589_nm_per_μm": 0, "efficiency_of_an_ideal_solar_cell_0.5_μm_thick_by_direct_absorption_percent": 6.8}, "structure": {"cell": {"a": 7.225, "c": 11.945}, "sites": [["Ba", "4a", 0, 0, 0.25], ["Ba", "8h", 0.1776, 0.6776, 0], ["Mn", "4b", 0, 0.5, 0.25], ["O", "4c", 0, 0, 0], ["O", "16l", 0.1305, 0.6305, 0.3481]], "relaxed_in": "r²SCAN+U (U = 1.7 eV on Mn)", "starting_structure": "a calculated one from the Materials Project"}, "ground_state": {"method": "r²SCAN+U", "program": "dft", "energy_above_hull_meV_per_atom": 52, "magnetic_order": "antiferromagnetic"}, "notes_on_the_results": {"notes": ["Every transition is moved up by 1.37 eV, which makes the least direct gap 2.79 eV, as in HSE06. The band gap in HSE06 is 2.76 eV, and without phonons nothing is absorbed between the two.", "The transition across r²SCAN+U's least direct gap, at a point near k = (0.07, 0.07, 0), is weak: its Kane energy 2|p|²/m is 0.03 eV, as a mean over polarisations (0.03 across c and 0.01 along c). That is summed over the 2 transitions within about 0.03 eV of the lowest. No transition at that point up to 3.0 eV higher has a mean Kane energy of 1 eV.", "Up to 10 eV, the mean ε₂, smoothed, has 6 peaks, of which the lowest in energy and the most prominent are 0.74 at 3.0 eV, 1.9 at 5.3 eV, 4.9 at 7.0 eV and 5.4 at 8.7 eV.", "Sunlight (AM1.5G) offers 3.5 mA/cm² above the band gap of 2.76 eV, of which a film 500 nm thick on a mirror, with no reflection at its front, absorbs 3.0. With only the radiative loss of a perfect absorber with that gap, a film's efficiency would be 6.8%."]}, "run_times": {"this_property": ["HSE06 single point with band energies (18 atoms, 3×3×3 k-mesh, bands at 5 k-points, spin-polarised): 64 s on 16 vCPUs (AMD EPYC).", "r²SCAN+U single point with independent-particle optics (18 atoms, 5×5×5 k-mesh, 103 empty bands, spin-polarised): 22 min on 4 vCPUs (AMD EPYC).", "r²SCAN+U single point with independent-particle optics (18 atoms, 5×5×5 k-mesh, 1 k-point for the optics, 65 empty bands, spin-polarised): 45 s on 16 vCPUs (AMD EPYC).", "Together these used 1.9 vCPU-hours."]}}